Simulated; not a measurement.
{"material": "amorphous SiO₂/largely crystalline HfO₂ with an oxide layer of 75% Mg and 25% Y", "family": "dipole layers between amorphous silica and largely crystalline hafnia", "design": {"dopant": "Mg", "codopant": "Y", "share": 25}, "added_cations_1e14_per_cm2": {"Mg": 5.44, "Y": 1.81}, "method": "Learned potentials made this structure. NEP89 quenched the two films, and PET-MAD relaxed them, and then, with every mass set to 25 u, melted the middle of the stack at 5000 K, held it at 3200 K for 4.5 ps, cooled it to 1400 K in 9 ps and then to 100 K, and relaxed it. r²SCAN at 500 eV (PAW, Γ point, dipole correction) then relaxed it for up to 12 steps, towards 0.12 eV/Å. Atoms tagged 0 stayed where the potentials put them, and those tagged 2 moved as one body. The undoped stacks' and crystalline oxides' values were calculated beforehand in the DFT code, with the same PAW files. A threshold shift is the vacuum step of a blank, which is the same stack with a layer of HfO₂, less this stack's.", "check_against_measurements": "This method missed its check: for six elements, differences between mean shifts were 0.32 V off, where 0.25 was allowed and predicting no change gives 0.44. That supports a large change's direction, and not its size. The other quantities are unchecked. Measured with Y alone, in other stacks: −0.14 V for 0.1 nm of its oxide, and −0.22 V for 0.7 nm (Zheng et al., IEEE Transactions on Electron Devices, 2022).", "limits": "There is no silicon channel, gate metal or fixed charge, and the layer was put at the interface by hand. The potentials have no explicit long-range electrostatics. PET-MAD's energies favour large dipoles more than r²SCAN's do, so it probably exaggerates differences between layers. The slab's free faces can set its gap. The melt's height is fixed by an assumed volume for each oxide, which the added thickness mostly repeats.", "note": "This is one small glass. Its step scatters from glass to glass by 0.6 to 1.2 V, depending on the layer, so only the mean of many is a prediction. A state's shares are as the DFT code divides it among the atoms, and another division would give other shares.", "zero_of_the_shifts": "The blank only adds HfO₂ to HfO₂, which should shift nothing, yet its vacuum step lies 0.26 ± 0.05 V from that of the stack with no layer, for an unknown cause. So the zero of these shifts is unsure by about that much, and those from the blank were mostly more negative than the measured ones.", "threshold_shift_of_all_cells_V": {"mean": -0.3, "standard_error": 0.068, "cells": 128, "mean_from_the_stack_with_no_layer": -0.035}, "r2SCAN": {"vacuum_step_hafnia_less_silica_eV": -1.133, "slab_gap_eV": 4.094, "highest_filled_state_shares": {"Si": 0.01, "O": 0.94, "Hf": 0.01, "Mg": 0.02, "Y": 0.03}, "lowest_empty_state_shares": {"Si": 0.0, "O": 0.4, "Hf": 0.6, "Mg": 0.0, "Y": 0.0}, "threshold_shift_V": -0.483, "largest_force_left_eV_per_angstrom": 0.061, "dopants": {"Mg": {"effective_coordination_number": 4.59, "oxygen_bond_angstrom": 2.023, "share_of_its_oxygens_on_Si": 0.5, "share_of_its_oxygens_on_Hf": 0.64}, "Y": {"effective_coordination_number": 4.85, "oxygen_bond_angstrom": 2.246, "share_of_its_oxygens_on_Si": 0.56, "share_of_its_oxygens_on_Hf": 0.33}}, "Si_O_Si_bridges": 40, "oxygens_on_one_Si": 15, "O_O_bonds": 0}, "structure_from_the_learned_potentials": {"cell_angstrom": [10.5, 10.5, 28.0], "elements": "Si O Si O O O O O O Si O O O O Si Si O Si O Si O O O O Si O Si Si O O Si O O Si Si Si O O O Si O Si O O O Si Si Si Si O O O O O O O O O O O Si Si O O Si O O Si O O O O Hf O O O O O O O O O O O Hf Hf Hf O Hf O O O O O Hf Hf O O Hf O Hf O O O Hf O O O O Hf Hf O O Hf O O O O Hf Hf O O Hf Hf O O Hf O O Hf O O O Hf Hf O O O Hf O Hf O Hf O O Mg Y O Mg Y O O Mg O O Mg O Mg O Mg O", "tags": "11101010110010101110000110000110000010011010110111100110111000100001110011112122211211121222111221212222121122212221211121121112211112211221222211111111111111111", "positions_angstrom": [[9.967, 7.891, 15.578], [0.035, 1.102, 10.288], [2.676, 9.056, 11.33], [9.895, 1.526, 6.016], [5.795, 3.839, 12.765], [2.95, 8.216, 5.294], [3.981, 9.165, 12.313], [3.954, 6.67, 8.718], [7.584, 7.919, 11.262], [0.105, 0.338, 11.766], [7.539, 0.433, 5.247], [5.524, 9.154, 5.219], [1.982, 7.596, 11.352], [8.316, 4.594, 7.659], [7.892, 9.528, 11.244], [4.426, 3.384, 8.542], [10.354, 1.179, 13.092], [7.187, 4.759, 8.787], [2.192, 2.508, 10.113], [0.412, 2.685, 6.559], [1.203, 8.597, 7.205], [1.874, 0.763, 8.183], [1.94, 2.366, 6.142], [5.688, 5.96, 11.193], [6.524, 7.107, 10.36], [10.326, 4.081, 5.994], [7.068, 9.426, 5.689], [8.041, 10.284, 8.288], [0.317, 2.795, 8.188], [0.605, 9.053, 15.731], [3.208, 2.838, 11.309], [9.375, 7.399, 7.239], [2.1, 6.208, 6.788], [9.219, 7.242, 5.622], [4.06, 9.236, 5.948], [2.875, 1.327, 6.993], [3.889, 1.653, 12.117], [3.12, 4.274, 8.213], [8.546, 5.795, 5.297], [6.434, 1.55, 15.555], [6.983, 10.364, 12.246], [1.636, 7.568, 6.015], [4.2, 4.052, 15.346], [5.764, 4.244, 8.188], [7.166, 4.013, 10.273], [5.895, 4.331, 11.269], [8.265, 1.59, 6.124], [4.212, 8.266, 8.948], [0.784, 6.849, 10.492], [4.568, 3.462, 10.308], [7.646, 10.169, 9.795], [0.289, 7.352, 5.089], [3.415, 0.221, 5.949], [0.081, 5.966, 11.608], [3.173, 9.182, 9.78], [9.588, 9.929, 7.953], [7.783, 5.547, 15.535], [5.567, 8.276, 9.808], [2.788, 3.937, 12.39], [7.849, 1.303, 7.703], [10.303, 8.498, 8.002], [2.657, 5.803, 8.262], [1.5, 5.904, 9.363], [7.112, 9.356, 7.321], [8.732, 4.411, 6.115], [4.313, 8.902, 7.499], [8.168, 8.371, 5.087], [1.053, 1.76, 9.22], [1.585, 10.159, 11.743], [10.497, 7.974, 9.547], [4.19, 2.051, 7.639], [7.878, 3.098, 5.623], [4.356, 9.595, 17.36], [4.483, 3.021, 18.47], [0.853, 5.963, 19.335], [6.265, 8.941, 14.376], [0.744, 4.234, 22.912], [2.077, 3.489, 17.652], [4.246, 4.234, 22.912], [0.746, 9.483, 22.912], [9.498, 1.824, 20.902], [4.343, 0.554, 19.222], [2.643, 0.604, 17.253], [7.746, 9.482, 22.911], [4.456, 7.932, 13.925], [3.894, 4.55, 17.191], [5.802, 6.89, 18.741], [4.247, 9.482, 22.912], [2.468, 7.174, 18.821], [5.997, 9.8, 21.092], [5.994, 1.826, 20.902], [9.497, 9.799, 21.091], [5.847, 0.756, 16.938], [4.34, 8.322, 18.969], [7.108, 7.488, 15.529], [2.495, 8.332, 22.483], [4.243, 7.042, 22.85], [0.367, 6.581, 15.276], [9.497, 3.083, 22.485], [9.668, 5.378, 17.59], [4.246, 5.667, 21.382], [7.748, 4.233, 22.913], [7.748, 7.041, 22.852], [4.248, 1.792, 22.859], [9.639, 6.945, 18.753], [2.496, 4.551, 21.094], [3.864, 8.917, 15.499], [2.541, 6.077, 17.046], [9.497, 4.547, 21.09], [5.996, 3.082, 22.485], [9.497, 8.331, 22.483], [7.755, 0.573, 19.219], [0.746, 7.041, 22.856], [4.248, 0.42, 21.386], [2.49, 7.078, 20.898], [2.514, 8.633, 17.448], [0.747, 1.792, 22.858], [5.654, 6.484, 14.52], [7.904, 4.488, 17.255], [0.93, 9.962, 17.572], [2.498, 1.83, 20.904], [6.747, 3.096, 16.005], [9.302, 1.745, 18.612], [2.496, 3.084, 22.487], [0.764, 0.962, 19.181], [6.106, 8.206, 17.189], [2.696, 1.952, 18.724], [5.998, 4.55, 21.094], [5.997, 7.075, 20.9], [6.056, 1.761, 18.782], [7.72, 6.15, 19.158], [9.408, 3.027, 17.039], [7.571, 3.098, 18.793], [7.748, 0.417, 21.385], [0.746, 5.669, 21.382], [9.433, 9.682, 11.731], [4.086, 5.801, 19.236], [7.746, 1.791, 22.854], [0.748, 0.42, 21.385], [9.015, 7.832, 16.939], [7.748, 5.666, 21.383], [9.5, 7.075, 20.9], [5.996, 8.332, 22.482], [2.497, 9.803, 21.095], [5.292, 1.421, 14.421], [0.691, 4.65, 16.608], [1.254, 5.366, 13.4], [0.593, 3.791, 14.814], [2.169, 7.609, 15.701], [9.957, 1.956, 15.119], [7.21, 6.341, 9.116], [5.841, 5.367, 17.397], [5.161, 0.313, 12.776], [9.854, 0.574, 17.041], [0.513, 8.476, 18.855], [7.915, 9.926, 13.921], [7.872, 1.004, 15.017], [6.109, 4.619, 14.744], [8.802, 8.268, 14.509], [4.146, 2.925, 13.755], [2.811, 6.829, 14.01]]}, "structure_after_r2SCAN": {"cell_angstrom": [10.5, 10.5, 28.0], "elements": "Si O Si O O O O O O Si O O O O Si Si O Si O Si O O O O Si O Si Si O O Si O O Si Si Si O O O Si O Si O O O Si Si Si Si O O O O O O O O O O O Si Si O O Si O O Si O O O O Hf O O O O O O O O O O O Hf Hf Hf O Hf O O O O O Hf Hf O O Hf O Hf O O O Hf O O O O Hf Hf O O Hf O O O O Hf Hf O O Hf Hf O O Hf O O Hf O O O Hf Hf O O O Hf O Hf O Hf O O Mg Y O Mg Y O O Mg O O Mg O Mg O Mg O", "tags": "11101010110010101110000110000110000010011010110111100110111000100001110011112122211211121222111221212222121122212221211121121112211112211221222211111111111111111", "positions_angstrom": [[9.972, 7.747, 15.436], [0.021, 1.08, 10.248], [2.636, 9.006, 11.302], [9.895, 1.526, 6.016], [5.805, 3.748, 12.716], [2.95, 8.216, 5.294], [3.949, 9.068, 12.27], [3.954, 6.67, 8.718], [7.599, 7.873, 11.218], [0.096, 0.297, 11.707], [7.539, 0.433, 5.247], [5.524, 9.154, 5.219], [1.914, 7.568, 11.339], [8.316, 4.594, 7.659], [7.903, 9.481, 11.206], [4.426, 3.384, 8.542], [10.338, 1.147, 13.016], [7.186, 4.755, 8.778], [2.203, 2.481, 10.081], [0.412, 2.685, 6.559], [1.203, 8.597, 7.205], [1.874, 0.763, 8.183], [1.94, 2.366, 6.142], [5.682, 5.925, 11.178], [6.504, 7.085, 10.34], [10.326, 4.081, 5.994], [7.068, 9.426, 5.689], [8.041, 10.284, 8.288], [0.317, 2.795, 8.188], [0.613, 8.905, 15.586], [3.24, 2.749, 11.263], [9.375, 7.399, 7.239], [2.1, 6.208, 6.788], [9.219, 7.242, 5.622], [4.06, 9.236, 5.948], [2.875, 1.327, 6.993], [3.933, 1.534, 12.004], [3.12, 4.274, 8.213], [8.546, 5.795, 5.297], [6.434, 1.387, 15.47], [6.993, 10.299, 12.214], [1.636, 7.568, 6.015], [4.2, 3.874, 15.279], [5.764, 4.244, 8.188], [7.185, 4.005, 10.257], [5.905, 4.293, 11.244], [8.265, 1.59, 6.124], [4.201, 8.261, 8.945], [0.736, 6.813, 10.469], [4.578, 3.433, 10.286], [7.626, 10.156, 9.782], [0.289, 7.352, 5.089], [3.415, 0.221, 5.949], [0.031, 5.885, 11.543], [3.128, 9.148, 9.754], [9.588, 9.929, 7.953], [7.785, 5.369, 15.441], [5.541, 8.27, 9.831], [2.81, 3.806, 12.371], [7.849, 1.303, 7.703], [10.303, 8.498, 8.002], [2.657, 5.803, 8.262], [1.486, 5.905, 9.338], [7.112, 9.356, 7.321], [8.732, 4.411, 6.115], [4.313, 8.902, 7.499], [8.168, 8.371, 5.087], [1.046, 1.75, 9.204], [1.582, 10.142, 11.708], [10.473, 7.964, 9.537], [4.19, 2.051, 7.639], [7.878, 3.098, 5.623], [4.364, 9.394, 17.244], [4.491, 2.81, 18.354], [0.852, 5.757, 19.197], [6.261, 8.763, 14.254], [0.761, 4.023, 22.772], [2.076, 3.277, 17.567], [4.262, 4.024, 22.773], [0.762, 9.272, 22.773], [9.514, 1.614, 20.763], [4.363, 0.341, 19.09], [2.668, 0.399, 17.119], [7.762, 9.271, 22.772], [4.451, 7.74, 13.808], [3.885, 4.352, 17.115], [5.805, 6.7, 18.608], [4.263, 9.272, 22.773], [2.458, 6.971, 18.686], [6.013, 9.589, 20.953], [6.011, 1.616, 20.764], [9.513, 9.589, 20.952], [5.853, 0.555, 16.82], [4.332, 8.114, 18.839], [7.114, 7.317, 15.403], [2.511, 8.122, 22.344], [4.259, 6.832, 22.71], [0.367, 6.438, 15.14], [9.513, 2.872, 22.346], [9.678, 5.221, 17.438], [4.263, 5.457, 21.243], [7.764, 4.023, 22.774], [7.765, 6.83, 22.713], [4.264, 1.582, 22.72], [9.644, 6.764, 18.615], [2.512, 4.341, 20.954], [3.87, 8.718, 15.375], [2.512, 5.869, 16.922], [9.513, 4.336, 20.95], [6.013, 2.872, 22.346], [9.513, 8.121, 22.344], [7.769, 0.363, 19.08], [0.762, 6.83, 22.717], [4.264, 0.21, 21.247], [2.507, 6.868, 20.759], [2.521, 8.431, 17.314], [0.763, 1.581, 22.719], [5.651, 6.312, 14.426], [7.909, 4.325, 17.17], [0.951, 9.769, 17.439], [2.514, 1.619, 20.765], [6.727, 2.921, 15.95], [9.312, 1.543, 18.49], [2.512, 2.874, 22.348], [0.789, 0.736, 19.054], [6.122, 8.018, 17.07], [2.716, 1.733, 18.599], [6.014, 4.34, 20.955], [6.013, 6.865, 20.761], [6.075, 1.567, 18.653], [7.73, 5.95, 19.007], [9.406, 2.857, 16.954], [7.575, 2.901, 18.69], [7.764, 0.207, 21.246], [0.762, 5.459, 21.243], [9.449, 9.625, 11.665], [4.087, 5.6, 19.098], [7.762, 1.58, 22.715], [0.764, 0.209, 21.246], [9.032, 7.681, 16.804], [7.765, 5.456, 21.244], [9.516, 6.865, 20.761], [6.012, 8.122, 22.343], [2.514, 9.593, 20.956], [5.294, 1.28, 14.337], [0.738, 4.492, 16.528], [1.216, 5.216, 13.318], [0.62, 3.64, 14.742], [2.175, 7.428, 15.571], [9.966, 1.834, 15.044], [7.167, 6.34, 9.076], [5.832, 5.183, 17.272], [5.153, 0.172, 12.714], [9.881, 0.404, 16.919], [0.536, 8.274, 18.718], [7.892, 9.782, 13.871], [7.878, 0.853, 14.951], [6.096, 4.459, 14.7], [8.804, 8.109, 14.37], [4.146, 2.778, 13.693], [2.817, 6.638, 13.884]]}, "run_times": ["melt and quench of 2 cells with the learned potential PET-MAD, 64 runs (161 atoms): 2,203 to 5,291 s each on 4 vCPUs (AMD EPYC, Intel Xeon).", "r²SCAN relaxation, 128 runs (161 atoms): 107 to 1,640 s each on 16 vCPUs (AMD EPYC, Intel Xeon).", "HSE06 single point, 4 runs (161 atoms): 355 to 599 s each on 16 vCPUs (AMD EPYC)."]}